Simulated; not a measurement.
{"material": "amorphous SiO₂/largely crystalline HfO₂ with an oxide layer of 50% Ce and 50% Zr", "family": "dipole layers between amorphous silica and largely crystalline hafnia", "design": {"dopant": "Ce", "codopant": "Zr", "share": 50}, "added_cations_1e14_per_cm2": {"Ce": 3.63, "Zr": 3.63}, "method": "Learned potentials made this structure. NEP89 quenched the two films, and PET-MAD relaxed them, and then, with every mass set to 25 u, melted the middle of the stack at 5000 K, held it at 3200 K for 4.5 ps, cooled it to 1400 K in 9 ps and then to 100 K, and relaxed it. r²SCAN at 500 eV (PAW, Γ point, dipole correction) then relaxed it for up to 12 steps, towards 0.12 eV/Å. Atoms tagged 0 stayed where the potentials put them, and those tagged 2 moved as one body. The undoped stacks' and crystalline oxides' values were calculated beforehand in the DFT code, with the same PAW files. A threshold shift is the vacuum step of a blank, which is the same stack with a layer of HfO₂, less this stack's.", "check_against_measurements": "This method missed its check: for six elements, differences between mean shifts were 0.32 V off, where 0.25 was allowed and predicting no change gives 0.44. That supports a large change's direction, and not its size. The other quantities are unchecked. No measured shift was compared for Ce. No measured shift was compared for Zr.", "limits": "There is no silicon channel, gate metal or fixed charge, and the layer was put at the interface by hand. The potentials have no explicit long-range electrostatics. PET-MAD's energies favour large dipoles more than r²SCAN's do, so it probably exaggerates differences between layers. The slab's free faces can set its gap. The melt's height is fixed by an assumed volume for each oxide, which the added thickness mostly repeats.", "note": "This is one small glass. Its step scatters from glass to glass by 0.6 to 1.2 V, depending on the layer, so only the mean of many is a prediction. A state's shares are as the DFT code divides it among the atoms, and another division would give other shares.", "zero_of_the_shifts": "The blank only adds HfO₂ to HfO₂, which should shift nothing, yet its vacuum step lies 0.26 ± 0.05 V from that of the stack with no layer, for an unknown cause. So the zero of these shifts is unsure by about that much, and those from the blank were mostly more negative than the measured ones.", "threshold_shift_of_all_cells_V": {"mean": -0.404, "standard_error": 0.06, "cells": 124, "mean_from_the_stack_with_no_layer": -0.144}, "r2SCAN": {"vacuum_step_hafnia_less_silica_eV": -1.784, "slab_gap_eV": 1.408, "highest_filled_state_shares": {"Si": 0.0, "O": 0.95, "Hf": 0.04, "Zr": 0.0, "Ce": 0.01}, "lowest_empty_state_shares": {"Si": 0.0, "O": 0.04, "Hf": 0.0, "Zr": 0.0, "Ce": 0.96}, "threshold_shift_V": 0.183, "largest_force_left_eV_per_angstrom": 0.093, "dopants": {"Ce": {"effective_coordination_number": 4.88, "oxygen_bond_angstrom": 2.248, "share_of_its_oxygens_on_Si": 0.33, "share_of_its_oxygens_on_Hf": 0.76}, "Zr": {"effective_coordination_number": 5.01, "oxygen_bond_angstrom": 2.066, "share_of_its_oxygens_on_Si": 0.53, "share_of_its_oxygens_on_Hf": 0.41}}, "Si_O_Si_bridges": 40, "oxygens_on_one_Si": 16, "O_O_bonds": 0}, "structure_from_the_learned_potentials": {"cell_angstrom": [10.5, 10.5, 29.0], "elements": "Si Si Si Si O Si O O O O O O O O Si O Si O O O O Si Si O Si O Si Si O Si O Si O O Si O O Si Si O Si O O O Si O Si O O O O O O O O Si O O O Si O O O O O O Si O O O Si O O O O Hf Hf Hf O O Hf O Hf O Hf O O Hf O O Hf Hf O O Hf Hf O O Hf Hf O O O O Hf O O Hf O Hf O O Hf O O O O O O O Hf O O O O Hf Hf O O O O O Hf Hf O O O O O O O O Hf Hf O O O Zr O O Ce O Zr O O Zr Ce O O Zr O O O O O O Ce Ce", "tags": "101101010100101010011001100100000010100100011100110111110010110101011110122222222111122111122121111111221112212121212212111211212211122212122222111111111111111111111111", "positions_angstrom": [[5.829, 1.307, 10.546], [0.029, 0.477, 6.082], [7.272, 1.257, 15.165], [1.858, 2.757, 9.474], [0.359, 4.674, 5.442], [8.111, 2.912, 11.229], [9.82, 3.483, 7.464], [7.536, 4.144, 12.085], [0.684, 6.24, 7.652], [3.921, 9.65, 13.322], [0.181, 1.954, 5.43], [3.672, 9.9, 7.734], [0.397, 6.196, 10.416], [10.15, 7.222, 5.453], [4.658, 3.823, 9.355], [7.643, 7.976, 5.531], [0.086, 5.528, 8.994], [6.54, 6.491, 7.329], [8.519, 3.264, 5.162], [5.607, 0.128, 9.455], [4.276, 7.291, 12.214], [5.299, 6.483, 8.341], [2.772, 0.63, 7.132], [7.007, 2.591, 14.202], [4.764, 9.627, 14.727], [7.267, 3.893, 7.384], [9.726, 9.904, 8.602], [0.339, 1.736, 12.031], [4.418, 3.445, 7.833], [9.18, 8.419, 5.958], [9.658, 9.838, 5.282], [4.358, 3.107, 6.263], [4.987, 6.878, 5.251], [2.139, 1.494, 8.36], [10.162, 7.018, 15.629], [1.559, 10.446, 6.29], [1.883, 8.336, 12.226], [0.732, 6.16, 6.022], [6.57, 6.749, 5.741], [5.192, 8.011, 8.918], [3.713, 6.039, 5.913], [9.44, 8.628, 7.577], [3.912, 6.239, 7.517], [5.741, 2.78, 9.884], [4.484, 9.455, 9.151], [8.624, 6.541, 15.395], [8.556, 4.02, 8.339], [9.779, 0.637, 7.526], [4.742, 1.219, 11.73], [1.088, 0.191, 16.026], [2.232, 6.563, 5.52], [0.876, 4.035, 9.168], [5.286, 5.325, 9.482], [8.708, 10.023, 9.889], [9.953, 5.058, 13.521], [9.929, 9.508, 10.92], [7.074, 5.351, 5.091], [8.817, 5.601, 8.662], [0.622, 5.802, 16.16], [9.993, 3.36, 5.853], [0.184, 7.667, 14.216], [8.592, 0.401, 14.778], [3.708, 4.437, 5.565], [0.478, 9.53, 9.616], [3.584, 1.677, 6.174], [8.041, 2.675, 19.231], [7.146, 3.866, 5.759], [3.218, 3.496, 10.002], [3.651, 9.332, 10.552], [8.407, 3.16, 9.664], [3.461, 8.667, 12.043], [5.812, 2.971, 5.529], [9.664, 8.222, 11.805], [0.667, 6.563, 23.856], [7.67, 6.563, 23.849], [4.17, 10.444, 22.379], [5.919, 2.608, 23.479], [7.67, 10.446, 22.38], [5.919, 4.079, 22.086], [9.422, 6.608, 21.894], [9.419, 2.608, 23.486], [9.256, 5.241, 18.253], [4.361, 5.809, 13.534], [0.671, 2.741, 19.216], [2.88, 1.443, 16.27], [5.921, 6.607, 21.894], [9.42, 4.079, 22.095], [2.344, 1.552, 19.84], [2.078, 8.207, 18.59], [4.145, 5.364, 20.31], [0.629, 9.55, 17.979], [7.67, 5.194, 22.376], [7.666, 3.756, 23.906], [0.674, 5.739, 20.079], [0.67, 5.196, 22.382], [7.957, 3.645, 17.405], [4.336, 2.452, 17.229], [5.376, 6.46, 17.622], [0.593, 4.356, 17.824], [2.578, 6.558, 19.74], [7.358, 7.668, 19.493], [2.369, 0.432, 18.143], [2.416, 1.359, 21.897], [2.418, 9.332, 22.095], [9.465, 1.408, 19.778], [0.696, 0.198, 20.221], [3.901, 2.772, 19.839], [0.668, 10.446, 22.382], [5.921, 1.356, 21.896], [5.911, 6.164, 19.64], [2.416, 6.61, 21.898], [5.981, 4.197, 18.533], [4.17, 5.195, 22.378], [9.75, 3.459, 16.518], [4.171, 6.561, 23.852], [7.349, 8.514, 16.826], [9.418, 9.33, 22.09], [4.17, 3.754, 23.905], [6.013, 10.383, 18.408], [5.92, 9.328, 22.09], [7.867, 9.364, 18.531], [5.922, 0.364, 14.628], [7.653, 5.343, 20.347], [0.669, 1.314, 23.857], [3.453, 2.056, 14.484], [9.217, 6.565, 19.772], [2.419, 2.608, 23.482], [7.873, 0.144, 20.255], [7.668, 9.005, 23.907], [0.666, 9.006, 23.907], [4.377, 7.757, 19.767], [2.162, 5.564, 13.283], [4.288, 4.498, 17.286], [2.418, 7.858, 23.483], [4.17, 9.003, 23.906], [0.67, 3.756, 23.909], [5.251, 8.117, 14.981], [7.67, 1.313, 23.856], [9.449, 0.249, 18.115], [4.169, 1.312, 23.851], [2.42, 4.081, 22.093], [9.419, 1.359, 21.9], [5.92, 7.857, 23.479], [9.418, 7.857, 23.48], [4.681, 4.071, 12.75], [10.369, 0.151, 12.032], [7.26, 1.503, 11.33], [5.034, 2.267, 13.359], [9.547, 2.648, 11.891], [1.31, 1.96, 10.778], [10.469, 10.0, 14.457], [7.0, 4.714, 16.025], [0.601, 6.785, 12.333], [1.864, 3.269, 16.485], [7.284, 1.831, 16.667], [7.889, 4.714, 14.003], [4.183, 9.302, 18.406], [4.086, 5.181, 15.453], [9.768, 8.36, 19.044], [6.593, 6.903, 15.962], [2.571, 5.202, 18.19], [4.01, 0.191, 20.205], [3.889, 10.097, 16.028], [10.332, 8.419, 16.482], [0.861, 1.949, 13.541], [6.427, 6.035, 13.904], [1.154, 4.07, 14.511], [5.747, 1.935, 19.48]]}, "structure_after_r2SCAN": {"cell_angstrom": [10.5, 10.5, 29.0], "elements": "Si Si Si Si O Si O O O O O O O O Si O Si O O O O Si Si O Si O Si Si O Si O Si O O Si O O Si Si O Si O O O Si O Si O O O O O O O O Si O O O Si O O O O O O Si O O O Si O O O O Hf Hf Hf O O Hf O Hf O Hf O O Hf O O Hf Hf O O Hf Hf O O Hf Hf O O O O Hf O O Hf O Hf O O Hf O O O O O O O Hf O O O O Hf Hf O O O O O Hf Hf O O O O O O O O Hf Hf O O O Zr O O Ce O Zr O O Zr Ce O O Zr O O O O O O Ce Ce", "tags": "101101010100101010011001100100000010100100011100110111110010110101011110122222222111122111122121111111221112212121212212111211212211122212122222111111111111111111111111", "positions_angstrom": [[5.82, 1.28, 10.488], [0.029, 0.477, 6.082], [7.151, 1.238, 15.011], [1.858, 2.765, 9.458], [0.359, 4.674, 5.442], [8.073, 2.884, 11.188], [9.82, 3.483, 7.464], [7.456, 4.14, 11.972], [0.684, 6.24, 7.652], [3.819, 9.668, 13.185], [0.181, 1.954, 5.43], [3.672, 9.9, 7.734], [0.352, 6.238, 10.368], [10.15, 7.222, 5.453], [4.663, 3.819, 9.352], [7.643, 7.976, 5.531], [0.074, 5.524, 8.966], [6.54, 6.491, 7.329], [8.519, 3.264, 5.162], [5.622, 0.088, 9.419], [4.16, 7.296, 12.073], [5.299, 6.483, 8.341], [2.772, 0.63, 7.132], [6.925, 2.583, 14.064], [4.656, 9.624, 14.577], [7.267, 3.893, 7.384], [9.726, 9.904, 8.602], [0.298, 1.748, 12.003], [4.418, 3.445, 7.833], [9.18, 8.419, 5.958], [9.658, 9.838, 5.282], [4.358, 3.107, 6.263], [4.987, 6.878, 5.251], [2.139, 1.494, 8.36], [10.031, 6.988, 15.526], [1.559, 10.446, 6.29], [1.777, 8.376, 12.144], [0.732, 6.16, 6.022], [6.57, 6.749, 5.741], [5.19, 8.002, 8.927], [3.713, 6.039, 5.913], [9.44, 8.628, 7.577], [3.912, 6.239, 7.517], [5.755, 2.76, 9.841], [4.477, 9.442, 9.119], [8.503, 6.536, 15.218], [8.556, 4.02, 8.339], [9.779, 0.637, 7.526], [4.686, 1.2, 11.623], [0.957, 0.124, 15.86], [2.232, 6.563, 5.52], [0.889, 4.055, 9.167], [5.29, 5.319, 9.479], [8.684, 10.042, 9.868], [9.873, 5.104, 13.386], [9.883, 9.52, 10.902], [7.074, 5.351, 5.091], [8.817, 5.601, 8.662], [0.487, 5.776, 16.046], [9.993, 3.36, 5.853], [0.148, 7.637, 14.159], [8.476, 0.382, 14.637], [3.708, 4.437, 5.565], [0.458, 9.513, 9.628], [3.584, 1.677, 6.174], [7.906, 2.63, 19.048], [7.146, 3.866, 5.759], [3.221, 3.485, 10.001], [3.566, 9.353, 10.461], [8.44, 3.117, 9.64], [3.355, 8.68, 11.931], [5.812, 2.971, 5.529], [9.572, 8.281, 11.842], [0.511, 6.468, 23.629], [7.514, 6.468, 23.622], [4.014, 10.349, 22.151], [5.763, 2.514, 23.252], [7.514, 10.351, 22.153], [5.764, 3.984, 21.859], [9.266, 6.513, 21.666], [9.263, 2.513, 23.258], [9.098, 5.195, 18.048], [4.26, 5.786, 13.35], [0.528, 2.669, 19.026], [2.718, 1.418, 16.062], [5.765, 6.512, 21.666], [9.264, 3.985, 21.868], [2.228, 1.494, 19.632], [1.937, 8.147, 18.388], [3.997, 5.283, 20.074], [0.494, 9.526, 17.866], [7.514, 5.099, 22.148], [7.51, 3.661, 23.679], [0.521, 5.649, 19.833], [0.514, 5.101, 22.154], [7.816, 3.621, 17.226], [4.142, 2.402, 17.087], [5.228, 6.399, 17.425], [0.446, 4.307, 17.674], [2.431, 6.488, 19.521], [7.208, 7.61, 19.274], [2.25, 0.378, 17.942], [2.26, 1.265, 21.669], [2.262, 9.237, 21.868], [9.323, 1.358, 19.568], [0.559, 0.112, 19.971], [3.796, 2.695, 19.692], [0.512, 10.351, 22.154], [5.765, 1.261, 21.668], [5.767, 6.107, 19.445], [2.26, 6.516, 21.67], [5.854, 4.117, 18.317], [4.014, 5.1, 22.15], [9.598, 3.429, 16.321], [4.015, 6.466, 23.624], [7.182, 8.492, 16.628], [9.263, 9.236, 21.862], [4.014, 3.659, 23.677], [5.869, 10.33, 18.221], [5.764, 9.234, 21.862], [7.731, 9.315, 18.329], [5.825, 0.338, 14.476], [7.503, 5.272, 20.125], [0.513, 1.219, 23.629], [3.401, 2.087, 14.341], [9.058, 6.511, 19.569], [2.263, 2.513, 23.254], [7.721, 0.091, 20.036], [7.512, 8.91, 23.679], [0.51, 8.911, 23.68], [4.218, 7.682, 19.559], [2.073, 5.565, 13.146], [4.16, 4.45, 17.102], [2.262, 7.764, 23.256], [4.014, 8.908, 23.678], [0.514, 3.661, 23.682], [5.088, 8.099, 14.848], [7.514, 1.218, 23.628], [9.294, 0.207, 17.91], [4.013, 1.217, 23.623], [2.264, 3.986, 21.865], [9.263, 1.264, 21.672], [5.764, 7.762, 23.252], [9.262, 7.762, 23.252], [4.608, 4.08, 12.53], [10.33, 0.171, 11.996], [7.234, 1.471, 11.301], [4.965, 2.297, 13.206], [9.486, 2.643, 11.923], [1.269, 1.986, 10.76], [10.319, 9.894, 14.328], [6.88, 4.7, 15.841], [0.531, 6.793, 12.255], [1.682, 3.217, 16.301], [7.122, 1.8, 16.519], [7.792, 4.736, 13.868], [4.029, 9.239, 18.192], [3.993, 5.115, 15.259], [9.624, 8.322, 18.897], [6.44, 6.879, 15.784], [2.427, 5.14, 17.975], [3.847, 0.101, 19.979], [3.763, 10.102, 15.858], [10.136, 8.395, 16.366], [0.838, 1.955, 13.504], [6.321, 6.048, 13.738], [1.038, 4.086, 14.374], [5.644, 1.869, 19.279]]}, "run_times": ["melt and quench of 2 cells with the learned potential PET-MAD, 64 runs (168 atoms): 3,961 to 6,236 s each on 4 vCPUs (AMD EPYC, Intel Xeon).", "r²SCAN relaxation, 126 runs (168 atoms): 419 to 7,261 s each on 16 vCPUs (AMD EPYC, Intel Xeon).", "HSE06 single point, 4 runs (168 atoms): 572 to 2,660 s each on 16 vCPUs (AMD EPYC, Intel Xeon).", "r²SCAN relaxation, with no result as it passed its time limit: 21,604 s on 16 vCPUs (AMD EPYC)."]}